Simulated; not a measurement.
{"formula": "YScAl2", "space_group": "Fm-3m", "property": "relaxed structure and formation energy", "method": {"name": "r²SCAN", "program": "dft", "known_error": "On alloys and other crystals with few anions or none in our tests, it missed measured formation enthalpies by 0.05 eV per atom and volumes by 1.5% on average. Its competing phases and elements may have used any of our builds. Put on one zero, their energies agreed within 0.13 meV per atom in nine of ten, but about one magnetic run in fifty ended in another state."}, "notes": ["A learned potential took the relaxation's first steps, and DFT finished it. No distortion of lower symmetry was looked for, except any that an order of spins or orbitals brings, so the crystal may be unstable against one.", "The hull is built from a list of measured and predicted phases of these elements, in the same method. Most of those were relaxed by a learned potential and then loosely by DFT, which in a few left the potential's cell as it was.", "In our tests the cohesive energies of 22 transition metals missed by 0.4 eV per atom on average, and a compound carries its elements' errors in proportion.", "The states at the Fermi level are averaged over about 0.1 eV.", "The formation energy is relative to hcp Y (ferromagnetic in r²SCAN, unlike the real metal; the moments lower that metal by about 40 meV per Y atom), hcp Sc (ferromagnetic in r²SCAN, unlike the real metal; the moments lower that metal by about 40 meV per Sc atom) and fcc Al."], "structure": {"cell": {"a": 6.979}, "sites": [["Y", "4a", 0, 0, 0], ["Sc", "4b", 0.5, 0.5, 0.5], ["Al", "8c", 0.25, 0.25, 0.25]], "relaxed_in": "r²SCAN", "before_relaxation": {"source": "a calculated one from the Alexandria database", "space_group": "Fm-3m", "cell": {"a": 6.991}, "sites": [["Y", "4a", 0, 0, 0], ["Sc", "4b", 0.5, 0.5, 0.5], ["Al", "8c", 0.25, 0.25, 0.25]]}}, "values": {"formation_energy_eV_per_atom": -0.432, "energy_above_hull_meV_per_atom": 53, "cohesive_energy_eV_per_atom": 4.26, "band_gap_eV": 0.0, "states_at_fermi_level_per_eV_per_atom": 0.32, "unenhanced_sommerfeld_coefficient_mJ_per_K2_per_mol_of_atoms": 0.76, "density_g_per_cm3": 3.67, "volume_Å3_per_atom": 21.25, "magnetic_order": "none", "dimensions_of_bonding": 3, "is_polar": false, "nearest_neighbours_Å": {"Sc–Al": 3.02, "Y–Al": 3.02}, "neighbours": {"Y": "8 Al at 3.02 Å and 6 Sc at 3.49 Å", "Sc": "8 Al at 3.02 Å and 6 Y at 3.49 Å", "Al": "4 Y at 3.02 Å and 4 Sc at 3.02 Å"}, "shortest_distances_of_other_pairs_Å": {"Al–Al": 3.49}, "lowest_mixture_of_other_formulas": [{"formula": "Y2ScAl3", "space_group": "P6_3/mmc", "share_of_atoms": 0.75, "formation_energy_eV_per_atom": -0.486, "structure_is_from": "our own calculations"}, {"formula": "ScAl", "space_group": "Pbam", "share_of_atoms": 0.25, "formation_energy_eV_per_atom": -0.479, "structure_is_from": "OQMD"}], "energy_above_that_mixture_meV_per_atom": 53}, "notes_on_the_results": {"notes": ["Another structure of this formula, one from Alexandria in space group P4/mmm, lies 17 meV per atom below the crystal. That structure has a formation energy of −0.449 eV per atom and 21.2 Å³ per atom, and is listed with 4 atoms in its primitive cell. On its own mesh of k-points, that structure's gap is zero in r²SCAN.", "No lower state came from starting with parallel or opposed spins."]}, "run_times": {"relaxation_and_ground_state": ["The learned potential PET-MAD, first guess at the structure, which DFT may not use (4 atoms): 12 s on 4 vCPUs (Intel Xeon).", "r²SCAN single point, 9 runs: from 6 s (4 atoms, 7×7×7 k-mesh, light settings) to 19 s (8 atoms, 256 k-points, spin-polarised, light settings) on 4 vCPUs (Intel Xeon), summing to 86 s.", "r²SCAN relaxation, 2 runs (4 atoms, 4 steps): 10 s (432 k-points) and 15 s (14×14×14 k-mesh) on 4 vCPUs (Intel Xeon).", "r²SCAN single point with band energies (4 atoms, 8×8×8 k-mesh, bands at 96 k-points): 9 s on 4 vCPUs (Intel Xeon).", "Together these used 8.8 vCPU-minutes."]}}